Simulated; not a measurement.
{"formula": "Mn2ZnGe", "space_group": "P4/mmm", "property": "optical response and colour of a metal", "method": {"name": "r²SCAN", "program": "dft", "known_error": "In our tests on 21 metals, its reflectance near 633 nm missed the measured one by 4 percentage points in the median, but by 19 to 28 in copper, TiN and AuAl₂, and in an earlier test by 38 in VN."}, "notes": ["The spectrum is that of independent particles, without local fields or spin–orbit coupling. The free electrons' damping isn't calculated, but taken as 0.1 eV. The transitions between bands are smeared by 0.1 eV, and their lifetimes, which would smooth peaks and dips, are left out.", "A reflectance is a flat surface's at normal incidence, and the colour is that of its mirror reflection in daylight. They and ε are means over polarisations. The film is free-standing and has that mean ε, and the sunlight is AM1.5G. The sphere is far smaller than the wavelength, and a value for a range is a mean over photon energy. The dip is the lowest clear local minimum from 390 to 750 nm, and its place is only rough.", "These are the figures of the magnetic order that is given, and can change much with that order. The plasma energy and colour can be far off if the moments are false.", "The lowest plasmon is taken as the first energy at which ε₁ rises through zero with an ε₂ under 2, or under 5 if that zero is sharp. The strongest peak of energy loss can lie far higher. Over 8 eV ε₁ often grazes zero, so the plasmon can be many eV wide, and another zero could have counted. Its energy hasn't been tested against measurement.", "The remaining notes are on the crystal's structure and ground state.", "r²SCAN can give a metal moments that are too large, or that the real one lacks, and can choose the wrong order.", "r²SCAN's large moments on Mn made several metals' volumes over 5% too large in our tests."], "caution": "The crystal's structure or ground state is in some doubt; see the notes after the results.", "values": {"unscreened_plasma_energy_of_free_electrons_eV": 3.33, "least_unscreened_plasma_energy_over_polarisations_eV": 2.97, "polarisation_of_plasmon_and_onset": "along c", "lowest_plasmon_eV": 16.55, "interband_onset_eV": null, "reflectance_percent": {"450 nm": 46, "550 nm": 47, "633 nm": 49, "650 nm": 49}, "permittivity_at_633_nm": {"ε1": 4.7, "ε2": 19}, "dip_in_reflectance": {"wavelength_nm": 440, "reflectance_percent": 46}, "interband_ε2": {"0.5 eV": 46, "0.75 eV": 32, "1 eV": 41, "1.25 eV": 34, "1.5 eV": 22, "2 eV": 19, "3 eV": 17, "5 eV": 9.6}, "colour_CIELAB": {"L*": 75, "a*": 1, "b*": 2, "C*": 2}, "sunlight_absorbed_by_an_opaque_piece_percent": 46, "daylight_through_a_10_nm_film_percent": 26, "width_of_hyperbolic_range_eV": 0.0, "absorption_of_a_small_sphere_in_water_um2_per_um3": {"400 to 700 nm": 13, "700 to 1350 nm": 4.9}, "mean_interband_ε2_from_800_to_2500_nm": 34}, "structure": {"cell": {"a": 3.927, "c": 3.647}, "sites": [["Mn", "2e", 0, 0.5, 0.5], ["Zn", "1a", 0, 0, 0], ["Ge", "1c", 0.5, 0.5, 0]], "relaxed_in": "r²SCAN", "starting_structure": "a calculated one from the Alexandria database"}, "ground_state": {"method": "r²SCAN", "program": "dft", "energy_above_hull_meV_per_atom": 34, "magnetic_order": "antiferromagnetic"}, "notes_on_the_results": {"notes": ["The free electrons' plasma energy is 3.33 eV (3.0 across c and 3.9 along c). The plasmon is given for light polarised along c, where the crystal conducts best. That polarisation's ε₁ first rises through zero at 0.65 eV, but with an ε₂ of 48 that is too damped to count as a plasmon. The lowest zero that is sharp, or has little loss, is the plasmon at 16.55 eV.", "Up to 8 eV, the mean ε₂ of the transitions between bands has a local peak of 41 at 1.0 eV. For light polarised along c, the ε₂ of the transitions between bands is already over 1 at 0.3 eV, the lowest energy that is looked at, so no onset is given. A clear window, in which it stays under 1 just above the plasmon, is looked for only where the plasmon lies under 5 eV.", "At 633 nm, depending on the polarisation, it reflects 51% across c and 45% along c, a contrast of 6 points.", "The absorption of a small sphere of it in water has no strong, clear peak between 0.5 and 5 eV, but rises to 53 μm² per μm³ by 5 eV. The sphere's plasmon needs ε₁ near −3.5 and a small ε₂.", "From 1.00 eV to 1.91 eV, ε₁ is negative for one polarisation and positive for another, and that is the widest of several such stretches. But to count as hyperbolic it has to be larger in size than ε₂ in both, and no such range is 0.05 eV wide. Within that stretch it comes nearest at 1.18 eV, where ε is 13 + 30i across c and −22 + 50i along c.", "The remaining notes are on the crystal's structure and ground state.", "Against the structure on which the magnetic orders were first compared, the lowest one's relaxation strains the crystal by up to 3.6%."]}, "run_times": {"this_property": ["r²SCAN single point with independent-particle optics (8 atoms, 2,000 k-points, 114 bands, k·p interpolation between the k-points, spin-polarised): 75 s on 16 vCPUs (AMD EPYC)."]}}